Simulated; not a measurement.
{"formula": "TaPd2", "space_group": "Immm", "property": "phonon spectrum", "method": {"name": "harmonic phonons by finite displacements in r²SCAN", "program": "The DFT code for the forces and phonopy 4.13 for the interpolation, with our own scripts for the force constants and sums", "known_error": "In our tests on crystals that r²SCAN makes metals without moments, the entropy at 298 K was typically 2% from the measured one and at worst 13% too low (13 crystals), the highest optical frequency at Γ, without any longitudinal shift, typically 4% and at worst 14% (14), and the zone's boundary wasn't tested."}, "notes": ["The force constants are from frozen waves at 12 distinct wavevectors, on a superlattice that is at least 7 Å across.", "The electrons are smeared by 0.15 eV, which weakens any anomaly that comes from the Fermi surface.", "On a superlattice under 10 Å across the displacements may be off by 5% or more, since it has few of the long waves on which they rest.", "The sums over the modes are given whether or not the crystal survives to each temperature, and leave out anharmonicity, thermal expansion and the electrons' part.", "The k-points can move a metal's low modes far: in our tests a denser mesh raised one by half in one metal, and made a large imaginary one real in another.", "An instability that the Fermi surface causes between the calculated wavevectors could be missed, as could a weak one to a uniform strain.", "The Debye temperature is that of a Debye spectrum with the same mean frequency, and can lie far from the usual one, which rests on the sound waves.", "The dispersion's lines are in the reciprocal axes of the conventional cell, and run from Γ up to the wave that doubles the primitive cell. A point with * is interpolated, which is least sure for the lowest branches, and can make a real mode imaginary. On a superlattice under 10 Å across, a low mode with * can be off by half or more, as one was in our test of HfVGe.", "Wavevectors q are in the reciprocal axes of the conventional cell.", "The values leave out spin–orbit coupling."], "caution": "The crystal's structure or ground state is in some doubt; see the notes after the results.", "structure": {"cell": {"a": 2.881, "b": 3.83, "c": 8.447}, "sites": [["Ta", "2a", 0, 0, 0], ["Pd", "4i", 0, 0, 0.335]], "relaxed_in": "r²SCAN", "starting_structure": "a measured one from the Crystallography Open Database"}, "values": {"has_imaginary_modes": false, "highest_frequency_cm-1": 219, "optical_frequencies_at_gamma_cm-1": [120, 144, 156, 159, 185, 205], "frequencies_at_zone_boundary_cm-1": {"q = (0, 0, 1)": [75, 84, 106, 116, 131, 143, 173, 183, 193], "q = (0, 1/2, 1/2)": [90, 94, 105, 114, 115, 121, 170, 188, 216], "q = (1/2, 1/2, 0)": [93, 106, 120, 137, 142, 176, 188, 190, 196], "q = (1/2, 0, 1/2)": [114, 119, 126, 143, 154, 154, 184, 190, 202]}, "dispersion_cm-1": {"(ζ, 0, 0)": {"ζ = 0": [0, 0, 0, 120, 144, 157, 159, 185, 205], "ζ = 1/4*": [58, 82, 112, 128, 138, 150, 168, 174, 202], "ζ = 1/2": [110, 118, 121, 144, 151, 156, 181, 185, 209], "ζ = 3/4*": [95, 100, 113, 123, 145, 147, 164, 182, 199], "ζ = 1": [75, 84, 106, 116, 131, 143, 173, 183, 193]}, "(0, ζ, 0)": {"ζ = 0": [0, 0, 0, 120, 144, 157, 159, 185, 205], "ζ = 1/4*": [60, 64, 92, 114, 128, 135, 140, 197, 215], "ζ = 1/2": [87, 90, 114, 116, 117, 120, 155, 193, 217], "ζ = 3/4*": [80, 85, 93, 108, 137, 155, 169, 178, 204], "ζ = 1": [75, 84, 106, 116, 131, 143, 173, 183, 193]}, "(0, 0, ζ)": {"ζ = 0": [0, 0, 0, 120, 144, 157, 159, 185, 205], "ζ = 1/4*": [21, 30, 49, 117, 144, 154, 164, 186, 202], "ζ = 1/2": [41, 58, 91, 108, 144, 146, 172, 189, 195], "ζ = 3/4*": [61, 86, 96, 120, 131, 143, 174, 186, 192], "ζ = 1": [75, 84, 106, 116, 131, 143, 173, 183, 193]}}, "density_of_states": {"bin_width_cm-1": 20, "percent_of_modes": [0, 1, 3, 4, 9, 17, 18, 15, 10, 17, 6]}, "mean_frequency_cm-1": 139, "mean_frequency_by_element_cm-1": {"Ta": 120, "Pd": 149}, "debye_temperature_of_the_mean_frequency_K": 267, "widest_gap_cm-1": 0, "zero_point_energy_meV_per_atom": 25.9, "vibrational_free_energy_meV_per_atom": {"50 K": 25, "100 K": 21, "200 K": 0, "298 K": -33, "600 K": -178, "1000 K": -429}, "vibrational_entropy_J_per_K_mol_atoms": {"50 K": 3.7, "100 K": 13.0, "200 K": 27.4, "298 K": 36.7, "600 K": 53.8, "1000 K": 66.4}, "isochoric_heat_capacity_J_per_K_mol_atoms": {"50 K": 8.5, "100 K": 17.9, "200 K": 22.8, "298 K": 23.9, "600 K": 24.7, "1000 K": 24.9}, "isochoric_specific_heat_at_298_K_J_per_g_K": 0.182, "mean_on_site_force_constant_N_per_m": {"Ta": 170, "Pd": 149}, "rms_displacement_along_one_axis_at_298_K_Å": {"Ta": 0.069, "Pd": 0.071}, "rms_displacement_along_one_axis_at_0_K_Å": {"Ta": 0.03, "Pd": 0.035}, "rms_displacement_by_axis_at_298_K_Å": {"Ta": {"a": 0.079, "b": 0.063, "c": 0.063}, "Pd": {"a": 0.075, "b": 0.073, "c": 0.064}}}, "ground_state": {"method": "r²SCAN", "program": "dft", "energy_above_hull_meV_per_atom": 0, "magnetic_order": "none"}, "notes_on_the_results": {"notes": ["The zone's boundary is listed only where a wave doubles the cell. The softest mode there has 88% of its kinetic energy on Ta and 12% on Pd, and moves the atoms mostly along a. Ta moves furthest.", "The spectrum has no gap wider than 6 cm⁻¹.", "The remaining notes are on the crystal's structure and ground state.", "Learned potentials relaxed some other structures of this formula and put them higher, and DFT didn't calculate them, so one may still be lower."]}, "run_times": {"this_property": ["r²SCAN single point (3 atoms, 3,072 k-points): 14 s on 4 vCPUs (Intel Xeon).", "r²SCAN single point, 38 runs: from 17 s (6 atoms, 1,536 k-points) to 2.1 min (12 atoms, 768 k-points) on 16 vCPUs, summing to 30 min.", "phonopy, phonon spectrum and thermal properties from given force constants (3 atoms): 1 s on 4 vCPUs (Intel Xeon).", "phonopy, phonon density of states from given force constants (3 atoms): 2 s on 4 vCPUs (Intel Xeon).", "phonopy, phonon dispersion from given force constants (3 atoms): 1 s on 4 vCPUs (Intel Xeon).", "Together these used 7.9 vCPU-hours."]}}